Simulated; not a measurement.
{"series": "Wet etching by H₂O₂, as an oxidant, with 3 further water molecules: Si–GeH₃, with OH or F on the centre", "what_changes": "the number of F groups on the centre", "about": "These values are gathered from the members' own records, and the series may have further members that aren't given here. A pair of members is compared in the methods that have both. The methods disagree on it if two put it in opposite orders, each by more than any stated margin, and it's otherwise too close to tell if one is within that margin. Signs are counted likewise. A percentage is null where the mean size is within the margin. Agreement between methods doesn't show that they're right.", "quantities": [{"quantity": "the free-energy barrier at 25 °C, in kJ/mol, as the largest rise from the separate reactants, their complex or an intermediate", "methods_and_checks": ["Each cluster is a free molecule, whose name gives the bond that breaks after a dash, or as atoms 1 and 2 of its SMILES, and one step's rate isn't a film's etch rate. The functionals' values are def2-TZVPD single points by PySCF 2.15.1, in SMD water unless another continuum is named, on B3LYP-D4's structures, which a learned potential proposed, and with B3LYP-D4's vibrations. Any CCSD(T) is Psi4 1.11's DLPNO, with MP2's correction to the basis limit and ωB97M-V's solvation. The separate reactants are the cluster alone, and the etchant with its waters, each at 1 mol/L but for water, which is pure. Every method's barrier is along the path whose top is the lowest found by ωB97M-V, though it may start from a minimum beside that path, and every method's highest free energy is on that same path, which needn't be the lowest by the other methods. These calculations missed their check against measurements. ωB97M-V's barriers are 13 kJ/mol (17%) off on average for molecules in water, and order 49 of 53 clearly different pairs rightly, but its differences are about as far off as the measured ones are large. Against films' etch rates it's 27 kJ/mol (30%) off for Si, Ge and their compounds, and 44 (54%) too low for metals' oxides. It orders only 24 of 35 clear pairs of films rightly, and wrongly makes nitride faster than silica in dilute HF, and Ge slower than Si in H₂O₂.", "In our oxidations by peroxides, ωB97M-V is on average 14 kJ/mol (about 12% of the barrier) above CCSD(T) at 100 highest saddles whose O–O is over 1.7 Å, by up to 49, but on average level with it at 292 shorter ones. So a barrier with a long O–O is probably too high, and its choice between two mechanisms with unlike O–O lengths is unreliable.", "The products' complex is the lowest oxidised form that was found, which may lie further steps beyond the last saddle."], "members": [{"member": "Si(OH)₃–GeH₃", "note": "Oxidation in several steps.", "ωB97M-V": 95.9, "PBE0-D3(BJ)": 78.5, "r²SCAN-D4": 56.0, "LC-ωPBE-D3(BJ)": 113.7, "ωB97M-V in C-PCM": 94.6}, {"member": "Si(OH)₂F–GeH₃", "note": "Oxidation in several steps.", "ωB97M-V": 85.2, "PBE0-D3(BJ)": 68.8, "r²SCAN-D4": 40.1, "LC-ωPBE-D3(BJ)": 105.4, "ωB97M-V in C-PCM": 88.6}, {"member": "Si(OH)F₂–GeH₃", "note": "Oxidation in several steps.", "ωB97M-V": 69.7, "PBE0-D3(BJ)": 54.4, "r²SCAN-D4": 28.9, "LC-ωPBE-D3(BJ)": 85.4, "ωB97M-V in C-PCM": 75.2}, {"member": "SiF₃–GeH₃", "note": "Oxidation in several steps.", "ωB97M-V": 62.1, "PBE0-D3(BJ)": 46.5, "r²SCAN-D4": 25.2, "LC-ωPBE-D3(BJ)": 78.3, "ωB97M-V in C-PCM": 68.3}], "agreement": {"margin": 4.0, "all methods": {"on_each_member's_sign": {"agree": 4, "disagree": 0}, "on_each_pair's_order": {"agree": 5, "disagree": 0, "too_close_to_tell": 1}}, "PBE0-D3(BJ) against ωB97M-V": {"on_each_member's_sign": {"agree": 4, "disagree": 0}, "on_each_pair's_order": {"agree": 6, "disagree": 0}, "mean_difference": -16.2, "mean_absolute_difference_as_percent_of_the_mean_size": 20.7, "mean_absolute_difference_in_changes_between_members_as_percent_of_their_mean_size": 6.1}, "r²SCAN-D4 against ωB97M-V": {"on_each_member's_sign": {"agree": 4, "disagree": 0}, "on_each_pair's_order": {"agree": 5, "disagree": 0, "too_close_to_tell": 1}, "mean_difference": -40.7, "mean_absolute_difference_as_percent_of_the_mean_size": 52.0, "mean_absolute_difference_in_changes_between_members_as_percent_of_their_mean_size": 21.8}, "LC-ωPBE-D3(BJ) against ωB97M-V": {"on_each_member's_sign": {"agree": 4, "disagree": 0}, "on_each_pair's_order": {"agree": 6, "disagree": 0}, "mean_difference": 17.5, "mean_absolute_difference_as_percent_of_the_mean_size": 22.3, "mean_absolute_difference_in_changes_between_members_as_percent_of_their_mean_size": 12.9}, "ωB97M-V in C-PCM against ωB97M-V": {"on_each_member's_sign": {"agree": 4, "disagree": 0}, "on_each_pair's_order": {"agree": 6, "disagree": 0}, "mean_difference": 3.45, "mean_absolute_difference_as_percent_of_the_mean_size": 5.2, "mean_absolute_difference_in_changes_between_members_as_percent_of_their_mean_size": 21.0}}}, {"quantity": "the path's highest free energy above the separate reactants at 25 °C, in kJ/mol", "methods_and_checks": ["Each cluster is a free molecule, whose name gives the bond that breaks after a dash, or as atoms 1 and 2 of its SMILES, and one step's rate isn't a film's etch rate. The functionals' values are def2-TZVPD single points by PySCF 2.15.1, in SMD water unless another continuum is named, on B3LYP-D4's structures, which a learned potential proposed, and with B3LYP-D4's vibrations. Any CCSD(T) is Psi4 1.11's DLPNO, with MP2's correction to the basis limit and ωB97M-V's solvation. The separate reactants are the cluster alone, and the etchant with its waters, each at 1 mol/L but for water, which is pure. Every method's barrier is along the path whose top is the lowest found by ωB97M-V, though it may start from a minimum beside that path, and every method's highest free energy is on that same path, which needn't be the lowest by the other methods. These calculations missed their check against measurements. ωB97M-V's barriers are 13 kJ/mol (17%) off on average for molecules in water, and order 49 of 53 clearly different pairs rightly, but its differences are about as far off as the measured ones are large. Against films' etch rates it's 27 kJ/mol (30%) off for Si, Ge and their compounds, and 44 (54%) too low for metals' oxides. It orders only 24 of 35 clear pairs of films rightly, and wrongly makes nitride faster than silica in dilute HF, and Ge slower than Si in H₂O₂.", "In our oxidations by peroxides, ωB97M-V is on average 14 kJ/mol (about 12% of the barrier) above CCSD(T) at 100 highest saddles whose O–O is over 1.7 Å, by up to 49, but on average level with it at 292 shorter ones. So a barrier with a long O–O is probably too high, and its choice between two mechanisms with unlike O–O lengths is unreliable.", "The products' complex is the lowest oxidised form that was found, which may lie further steps beyond the last saddle."], "members": [{"member": "Si(OH)₃–GeH₃", "ωB97M-V": 95.9, "PBE0-D3(BJ)": 78.5, "r²SCAN-D4": 56.0, "LC-ωPBE-D3(BJ)": 113.7, "ωB97M-V in C-PCM": 94.6}, {"member": "Si(OH)₂F–GeH₃", "ωB97M-V": 85.2, "PBE0-D3(BJ)": 68.8, "r²SCAN-D4": 40.1, "LC-ωPBE-D3(BJ)": 105.4, "ωB97M-V in C-PCM": 88.6}, {"member": "Si(OH)F₂–GeH₃", "ωB97M-V": 69.7, "PBE0-D3(BJ)": 54.4, "r²SCAN-D4": 28.9, "LC-ωPBE-D3(BJ)": 85.4, "ωB97M-V in C-PCM": 75.2}, {"member": "SiF₃–GeH₃", "ωB97M-V": 62.1, "PBE0-D3(BJ)": 46.5, "r²SCAN-D4": 25.2, "LC-ωPBE-D3(BJ)": 78.3, "ωB97M-V in C-PCM": 68.3}], "agreement": {"margin": 4.0, "all methods": {"on_each_member's_sign": {"agree": 4, "disagree": 0}, "on_each_pair's_order": {"agree": 5, "disagree": 0, "too_close_to_tell": 1}}, "PBE0-D3(BJ) against ωB97M-V": {"on_each_member's_sign": {"agree": 4, "disagree": 0}, "on_each_pair's_order": {"agree": 6, "disagree": 0}, "mean_difference": -16.2, "mean_absolute_difference_as_percent_of_the_mean_size": 20.7, "mean_absolute_difference_in_changes_between_members_as_percent_of_their_mean_size": 6.1}, "r²SCAN-D4 against ωB97M-V": {"on_each_member's_sign": {"agree": 4, "disagree": 0}, "on_each_pair's_order": {"agree": 5, "disagree": 0, "too_close_to_tell": 1}, "mean_difference": -40.7, "mean_absolute_difference_as_percent_of_the_mean_size": 52.0, "mean_absolute_difference_in_changes_between_members_as_percent_of_their_mean_size": 21.8}, "LC-ωPBE-D3(BJ) against ωB97M-V": {"on_each_member's_sign": {"agree": 4, "disagree": 0}, "on_each_pair's_order": {"agree": 6, "disagree": 0}, "mean_difference": 17.5, "mean_absolute_difference_as_percent_of_the_mean_size": 22.3, "mean_absolute_difference_in_changes_between_members_as_percent_of_their_mean_size": 12.9}, "ωB97M-V in C-PCM against ωB97M-V": {"on_each_member's_sign": {"agree": 4, "disagree": 0}, "on_each_pair's_order": {"agree": 6, "disagree": 0}, "mean_difference": 3.45, "mean_absolute_difference_as_percent_of_the_mean_size": 5.2, "mean_absolute_difference_in_changes_between_members_as_percent_of_their_mean_size": 21.0}}}, {"quantity": "the free energy of the whole reaction with the neutral reagent, between separate molecules with no explicit water at 25 °C, in kJ/mol", "methods_and_checks": ["Each cluster is a free molecule, whose name gives the bond that breaks after a dash, or as atoms 1 and 2 of its SMILES, and one step's rate isn't a film's etch rate. The functionals' values are def2-TZVPD single points by PySCF 2.15.1, in SMD water unless another continuum is named, on B3LYP-D4's structures, which a learned potential proposed, and with B3LYP-D4's vibrations. Any CCSD(T) is Psi4 1.11's DLPNO, with MP2's correction to the basis limit and ωB97M-V's solvation. The separate reactants are the cluster alone, and the etchant with its waters, each at 1 mol/L but for water, which is pure.", "Against eight measured equilibria, ωB97M-V's net reactions are 28 kJ/mol (109%) too favourable for the four in which HF replaces a borate's OH, and 6 (47%) off on average for the rest."], "members": [{"member": "Si(OH)₃–GeH₃", "ωB97M-V": -469.8, "PBE0-D3(BJ)": -448.8, "r²SCAN-D4": -460.3, "LC-ωPBE-D3(BJ)": -463.4, "CCSD(T)": -477.1, "ωB97M-V in C-PCM": -467.1}, {"member": "Si(OH)₂F–GeH₃", "ωB97M-V": -471.4, "PBE0-D3(BJ)": -451.1, "r²SCAN-D4": -462.8, "LC-ωPBE-D3(BJ)": -464.6, "CCSD(T)": -480.0, "ωB97M-V in C-PCM": -469.5}, {"member": "Si(OH)F₂–GeH₃", "ωB97M-V": -471.5, "PBE0-D3(BJ)": -452.7, "r²SCAN-D4": -465.3, "LC-ωPBE-D3(BJ)": -465.0, "CCSD(T)": -481.4, "ωB97M-V in C-PCM": -470.3}, {"member": "SiF₃–GeH₃", "ωB97M-V": -467.9, "PBE0-D3(BJ)": -449.4, "r²SCAN-D4": -462.0, "LC-ωPBE-D3(BJ)": -461.7, "CCSD(T)": -478.6, "ωB97M-V in C-PCM": -467.4}], "agreement": {"margin": 4.0, "all methods": {"on_each_member's_sign": {"agree": 4, "disagree": 0}, "on_each_pair's_order": {"agree": 0, "disagree": 0, "too_close_to_tell": 6}}, "PBE0-D3(BJ) against ωB97M-V": {"on_each_member's_sign": {"agree": 4, "disagree": 0}, "on_each_pair's_order": {"agree": 0, "disagree": 0, "too_close_to_tell": 6}, "mean_difference": 19.6, "mean_absolute_difference_as_percent_of_the_mean_size": 4.2, "mean_absolute_difference_in_changes_between_members_as_percent_of_their_mean_size": null}, "r²SCAN-D4 against ωB97M-V": {"on_each_member's_sign": {"agree": 4, "disagree": 0}, "on_each_pair's_order": {"agree": 0, "disagree": 0, "too_close_to_tell": 6}, "mean_difference": 7.55, "mean_absolute_difference_as_percent_of_the_mean_size": 1.6, "mean_absolute_difference_in_changes_between_members_as_percent_of_their_mean_size": null}, "LC-ωPBE-D3(BJ) against ωB97M-V": {"on_each_member's_sign": {"agree": 4, "disagree": 0}, "on_each_pair's_order": {"agree": 0, "disagree": 0, "too_close_to_tell": 6}, "mean_difference": 6.47, "mean_absolute_difference_as_percent_of_the_mean_size": 1.4, "mean_absolute_difference_in_changes_between_members_as_percent_of_their_mean_size": null}, "CCSD(T) against ωB97M-V": {"on_each_member's_sign": {"agree": 4, "disagree": 0}, "on_each_pair's_order": {"agree": 0, "disagree": 0, "too_close_to_tell": 6}, "mean_difference": -9.13, "mean_absolute_difference_as_percent_of_the_mean_size": 1.9, "mean_absolute_difference_in_changes_between_members_as_percent_of_their_mean_size": null}, "ωB97M-V in C-PCM against ωB97M-V": {"on_each_member's_sign": {"agree": 4, "disagree": 0}, "on_each_pair's_order": {"agree": 0, "disagree": 0, "too_close_to_tell": 6}, "mean_difference": 1.57, "mean_absolute_difference_as_percent_of_the_mean_size": 0.3, "mean_absolute_difference_in_changes_between_members_as_percent_of_their_mean_size": null}}}]}